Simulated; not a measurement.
{"formula": "IrBiSb", "space_group": "P2_1/c", "property": "refractive index and optical absorption", "method": {"name": "r²SCAN by independent particles, moved to HSE06's gap, without excitons, local fields, phonons or spin–orbit coupling", "program": "dft", "known_error": "In our tests on 54 crystals with direct gaps over 1.2 eV, it missed the refractive index measured below the gap by 3% on average, while Abbe numbers were about a quarter too high, and absorption near the edge was often only half the measured."}, "notes": ["If p, d or f levels of Ir, Bi and Sb form a band edge, spin–orbit coupling mixes them, which can brighten a weak or forbidden transition, though not one that parity forbids, and can shrink the spread between polarisations.", "The onsets share the error of HSE06's gap. In our tests on nine compounds of Pd, Pt or Ir without moments, none an oxide, fluoride or chloride, HSE06 missed the measured gap by 0.3 eV on average, either way.", "Coordinates of k are in the reciprocal axes of the conventional cell.", "The remaining notes are on the crystal's structure and ground state.", "Without spin–orbit coupling, the gap in r²SCAN of a compound of Pb, Bi or Po can be far wider than the real one, as it is in PbTe and Bi₂Te₃."], "caution": "Some of these results are doubtful; see the notes after them.", "values": {"refractive_index_at_long_wavelengths": 5.23, "electronic_permittivity": 27.3, "refractive_index_at_589_nm": 4.48, "refractive_index_at_589_nm_by_polarisation": {"along b": 4.25, "at 40° from a": 4.51, "at 15° from c": 4.68}, "birefringence_at_long_wavelengths": 0.773, "birefringence_at_589_nm": 0.431, "abbe_number": null, "onset_of_direct_absorption_at_1_per_μm_eV": 0.68, "onset_above_band_gap_eV": 0.45, "onset_of_direct_absorption_at_10_per_μm_eV": 1.02, "direct_absorption_at_589_nm_per_μm": 45, "efficiency_of_an_ideal_solar_cell_0.5_μm_thick_by_direct_absorption_percent": 1.8}, "structure": {"cell": {"a": 6.804, "b": 6.716, "c": 6.877, "beta": 114.97}, "sites": [["Ir", "4e", 0.2182, 0.0074, 0.2076], ["Bi", "4e", 0.351, 0.6362, 0.1263], ["Sb", "4e", 0.1524, 0.1391, 0.8278]], "relaxed_in": "r²SCAN", "starting_structure": "a calculated one, made by putting other elements into a structure from the Materials Project or the Crystallography Open Database and relaxing it with the learned potential PET-OMat"}, "ground_state": {"method": "r²SCAN", "program": "dft", "energy_above_hull_meV_per_atom": 0, "magnetic_order": "none"}, "notes_on_the_results": {"notes": ["Every transition is moved up by 0.20 eV, which makes the least direct gap 0.61 eV, as in HSE06. The band gap in HSE06 is 0.23 eV, and without phonons nothing is absorbed between the two.", "The transition across r²SCAN's least direct gap, at a point near k = (0.55, 0.48, −0.45), is weak: its Kane energy 2|p|²/m is 0.21 eV, as a mean over polarisations. The first transition at that point whose mean Kane energy is 1 eV or more lies 0.44 eV higher.", "Some polarisation reaches 1 per μm at 0.64 eV, and at 0.90 eV all of them do, a spread of 0.26 eV. The first polarisation lies along a and the last at 40° from c, 73° apart.", "Up to 8 eV, the mean ε₂, smoothed by 0.1 eV, has peaks of 24 at 1.4 eV and 26 at 3.4 eV.", "Light of 589 nm lies above the direct gap, so the index there is the real part of a complex one, which we haven't tested and which can change fast with the wavelength. The mean index rises by 0.0854 from 656 to 486 nm, for an Abbe number of 40.8, which doesn't count, since the crystal absorbs at or near those wavelengths.", "Sunlight (AM1.5G) offers 69.0 mA/cm² above the band gap of 0.23 eV, of which a film 500 nm thick on a mirror, with no reflection at its front, absorbs 58.7 by direct transitions. With only the radiative loss of a perfect absorber with that gap, a film's efficiency would be 1.8%.", "Spin–orbit coupling, which is left out, widens the band gap by 0.05 eV, but hardly changes the least direct one."]}, "run_times": {"this_property": ["HSE06 single point with band energies, 4 runs (12 atoms, 56 k-points): from 38 s (bands at 13 k-points) to 46 s (bands at 15 k-points) on 16 vCPUs (AMD EPYC), summing to 2.7 min.", "r²SCAN single point with independent-particle optics (12 atoms, 120 k-points, 60-point k-mesh for the optics, 167 bands, k·p interpolation between the k-points): 2.1 min on 4 vCPUs (AMD EPYC).", "r²SCAN single point with independent-particle optics (12 atoms, 120 k-points, 1 k-point for the optics, 36 empty bands): 42 s on 4 vCPUs (AMD EPYC).", "Together these used 55 vCPU-minutes."]}}